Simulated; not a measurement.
{"step": "SiH2CH3* → SiHCH3* + H*", "face": "Cu(111)", "about": "Part of a network of reactions for the thermal atomic layer deposition of Cu on itself. The slab was cut from the crystal at rev-vdW-DF2's lattice (a = 3.608 Å), and is 6.2 Å thick, with its lowest 50% of atoms held. In rev-vdW-DF2's tests of this slab with Cl, CO and an adatom, a finer k-mesh than the energies' moved an energy of adsorption by up to 0.02 eV (1.4%), a wider cell (where the site was the same) by 0.03 eV (2.2%), and more held layers by 0.04 eV (3.0%), where the percentages are of those energies' mean size.", "method": "Plane-wave PAW DFT in our DFT code. rev-vdW-DF2 made the structures and vibrations, from starts that learned potentials proposed, and r²SCAN+rVV10, optB88-vdW and RPBE are single points on those structures. optB88-vdW is close kin to rev-vdW-DF2, so their agreement shows little, and RPBE has no dispersion, so it binds large fragments too weakly. A star marks what is adsorbed. Each fragment is alone in its cell on a clean face, where a film that grows is crowded and rough. Energies are electronic, with no zero-point energy unless they say so. The slab is Cu64, with its lowest 32 atoms held, in a cell of 0.90 nm² by 22.5 Å, with a dipole correction. Its k-mesh is 2×2 shifted for structures and 4×4 shifted for energies, which are extrapolated from a Gaussian smearing of 0.2 eV. Each energy had a search for lower electronic states. rev-vdW-DF2's also tested for a magnet, and the other methods have spin only where it found one. Wavenumbers are with the slab held still, so by the reduced mass the stretch of a bond to one of its atoms is too low, by up to about half where that atom is much the lighter. Reactants and products are each at their lowest found, and apart, from runs that aren't among those timed here. Atoms count as bonded within 1.22 times the sum of their covalent radii plus 0.1 Å, and hollows of different stacking aren't told apart.", "search": "The learned potential PET-MAD began 18 scans and 40 guesses with the bonds half made, and refined the lowest, which it also tried at 24 other places. Another learned potential climbed from 32 copies of the lowest tops. DFT tried 3 of the lowest paths, and a lower one may exist. Moves between sites and conformers are taken to be faster than the step. One calculator jumped between all these structures, which is the likely cause of any warning on its trajectory's energy.", "known_errors": ["Against 15 barriers of small molecules on Ru, Rh, Ir and NiAl, derived from measurements (three are those of functionals that match molecular beams, one of them RPBE), the mean absolute error was 0.41 eV (46% of the mean size) in rev-vdW-DF2, 0.50 (55%) in r²SCAN+rVV10, 0.35 (39%) in optB88-vdW and 0.16 (18%) in RPBE. On average rev-vdW-DF2 put the 7 from the gas 0.56 eV (77%) too low, the 5 splittings on the surface 0.29 eV (31%) too low and the 3 recombinations 0.28 eV (22%) too high. In rev-vdW-DF2, 29 differences between them of over 0.2 eV (0.87 on average) were 58% off, and 86% had the right sign. So rev-vdW-DF2 missed our pass mark (0.2 eV and 25%, with differences under 50% off and 85% right in sign). RPBE met it. Trends between faces are barely tested. No measured case had a halogen, a precursor or a large ligand, or was on Mo or a silicide.", "A random 162 steps were searched again on PET-MAD alone, about three times as hard and from another seed. In rev-vdW-DF2 its top was over 0.1 eV lower (about 14% of a typical barrier) in 24, and that much higher in 11. Only 10 of the lower ones were converged saddles that lead to the products, and those were at most 0.5 eV lower.", "As a test of the program alone, VASP made r²SCAN+rVV10 single points on the same structures for 1099 steps of smaller fragments without spin. Its barriers differed from our DFT code's by a mean 0.004 eV (0.6% of their mean size), and by at most 0.03."], "outcome": "The top is a saddle that was converged on DFT's forces, with a negative curvature along its mode. DFT relaxations from its two sides gave the structures before and after it. Those could stop at 0.05 eV/Å, so either may be a shelf and no true minimum.", "top_above_the_reactants_eV": {"rev-vdW-DF2": 0.31, "r²SCAN+rVV10": 0.28, "optB88-vdW": 0.37, "RPBE": 0.34, "range": "0.09 eV, 28% of their mean size (0.09 eV without RPBE)"}, "reaction_energy_eV": {"rev-vdW-DF2": 0.05, "r²SCAN+rVV10": -0.01, "optB88-vdW": 0.1, "RPBE": 0.06, "range": "0.11 eV, of values near zero (0.11 eV without RPBE)", "signs": "too near zero to tell"}, "rates": {"about": "By transition-state theory, at kT/h over the highest in free energy of the top and the two sides, with no tunnelling, diffusion or count of equivalent paths. Where two fragments meet, a constant is per site, and is to be multiplied by both coverages. The adsorbate's atoms vibrate harmonically on a rigid slab, with imaginary modes and those under 50 cm⁻¹ raised to that, which understates the entropy of what is loosely bound.", "°C": [200, 300, 400], "forward": {"rev-vdW-DF2_zero_point_change_to_the_top_eV": -0.08, "rev-vdW-DF2_prefactor_over_the_top_at_300_°C_per_s": "6.3e+12", "log10_rate_constant_per_s": {"rev-vdW-DF2": [10.3, 10.8, 11.1], "r²SCAN+rVV10": [10.6, 11.0, 11.3], "optB88-vdW": [9.7, 10.3, 10.7], "RPBE": [10.0, 10.5, 10.9], "range": [0.9, 0.7, 0.6], "range_without_RPBE": [0.9, 0.7, 0.6]}}, "backward": {"rev-vdW-DF2_zero_point_change_to_the_top_eV": -0.04, "rev-vdW-DF2_prefactor_over_the_top_at_300_°C_per_s": "1.1e+13", "log10_rate_constant_per_s": {"rev-vdW-DF2": [10.7, 11.1, 11.5], "r²SCAN+rVV10": [10.3, 10.8, 11.2], "optB88-vdW": [10.5, 11.0, 11.4], "RPBE": [10.4, 10.9, 11.3], "range": [0.4, 0.3, 0.3], "range_without_RPBE": [0.4, 0.3, 0.3]}}}, "in_rev-vdW-DF2": {"apart": {"SiH2CH3*": "Si to 3 Cu; H to 1 Cu (×2)", "SiHCH3*": "Si to 3 Cu; H to 1 Cu", "H*": "H to 3 Cu"}, "along_the_path": {"before": {"eV_against_the_top_on_the_structures_mesh": -0.29, "parting_Si5–H6_Å": 1.59, "bonded": "Si to 3 Cu; H to 1 Cu (×2)"}, "top": {"eV_against_the_top_on_the_structures_mesh": 0.0, "parting_Si5–H6_Å": 2.16, "bonded": "Si to 3 Cu; H to 1 Cu (×2)"}, "after": {"eV_against_the_top_on_the_structures_mesh": -0.11, "parting_Si5–H6_Å": 2.93, "bonded": "Si to 3 Cu; H to 3 Cu; H to 1 Cu"}}, "at_the_top": {"bonds_to_the_slab_Å": {"Si5–Cu(s)": [2.29, 2.29, 2.38], "H6–Cu(s)": [1.64], "H7–Cu(s)": [1.76]}, "own_bonds_Å": {"C1–H2": 1.1, "C1–H3": 1.1, "C1–H4": 1.1, "C1–Si5": 1.88, "Si5–H7": 1.6}, "bader_charge_e": 0.04, "bader_charges_e": {"C1": -0.71, "H2": 0.04, "H3": 0.04, "H4": 0.04, "Si5": 1.48, "H6": -0.25, "H7": -0.58}, "work_function_eV": {"clean": 5.02, "with_it": 4.3}, "d_band_centre_of_the_bonded_atoms_when_clean_eV": -2.44, "largest_move_of_a_slab_atom_Å": 0.13, "wavenumbers_cm-1": "533i 76 80 116 178 191 255 454 567 690 721 728 1060 1219 1302 1393 1398 1581 2948 3026 3040", "structure_Å": "C1 0.00 0.00 3.58; H2 -0.09 -0.96 4.10; H3 0.82 0.57 4.03; H4 -0.94 0.56 3.69; Si5 0.34 -0.31 1.76; H6 1.46 1.45 1.18; H7 1.76 -1.04 1.80; Cu(s) 0.36 1.17 0.00; Cu(s) 1.73 -1.23 0.06; Cu(s) -0.93 -1.15 0.04"}}, "run_times": ["a search for a fragment's poses with the learned potential PET-MAD (71 atoms): 217 s on 16 vCPUs (Intel Xeon).", "a search for a step's saddles with the learned potential PET-MAD (71 atoms): 592 s on 16 vCPUs (AMD EPYC).", "rev-vdW-DF2 search for a saddle and its ends in our DFT code, with the learned potential PET-MAD choosing the steps, 2 runs (71 atoms): 297 to 450 s each on 16 vCPUs (AMD EPYC).", "rev-vdW-DF2 relaxation of a slab in our DFT code (64 atoms): 33 s on 16 vCPUs (AMD EPYC).", "rev-vdW-DF2 single point on a slab in our DFT code, with a search for lower electronic states, 3 runs (64 to 71 atoms): 61 to 630 s each on 16 vCPUs (AMD EPYC, Intel Xeon).", "r²SCAN+rVV10 single point on a slab in our DFT code, with a search for lower electronic states, 2 runs (64 to 71 atoms): 156 to 594 s each on 16 vCPUs (AMD EPYC, Intel Xeon).", "optB88-vdW single point on a slab in our DFT code, with a search for lower electronic states, 2 runs (64 to 71 atoms): 51 to 77 s each on 16 vCPUs (AMD EPYC).", "RPBE single point on a slab in our DFT code, with a search for lower electronic states, 2 runs (64 to 71 atoms): 42 to 62 s each on 16 vCPUs (AMD EPYC).", "searches for saddles and their ends with a learned potential, and not DFT (71 atoms): 16 s on one shared H100.", "rev-vdW-DF2 force constants of an adsorbate by finite differences in our DFT code, 2 runs (71 atoms): 770 to 1,229 s each on 16 vCPUs (Intel Xeon)."]}